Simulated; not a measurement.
{"material": "amorphous SiO₂/largely crystalline HfO₂ with an oxide layer of 50% Po and 50% Zr", "family": "dipole layers between amorphous silica and largely crystalline hafnia", "design": {"dopant": "Zr", "codopant": "Po", "share": 50}, "added_cations_1e14_per_cm2": {"Po": 3.63, "Zr": 3.63}, "method": "Learned potentials made this structure. NEP89 quenched the two films, and PET-MAD relaxed them, and then, with every mass set to 25 u, melted the middle of the stack at 5000 K, held it at 3200 K for 4.5 ps, cooled it to 1400 K in 9 ps and then to 100 K, and relaxed it. r²SCAN at 500 eV (PAW, Γ point, dipole correction) then relaxed it for up to 12 steps, towards 0.12 eV/Å. Atoms tagged 0 stayed where the potentials put them, and those tagged 2 moved as one body. The undoped stacks' and crystalline oxides' values were calculated beforehand in the DFT code, with the same PAW files. A threshold shift is the vacuum step of a blank, which is the same stack with a layer of HfO₂, less this stack's.", "check_against_measurements": "This method missed its check: for six elements, differences between mean shifts were 0.32 V off, where 0.25 was allowed and predicting no change gives 0.44. That supports a large change's direction, and not its size. The other quantities are unchecked. No measured shift was compared for Po. No measured shift was compared for Zr.", "limits": "There is no silicon channel, gate metal or fixed charge, and the layer was put at the interface by hand. The potentials have no explicit long-range electrostatics. PET-MAD's energies favour large dipoles more than r²SCAN's do, so it probably exaggerates differences between layers. The slab's free faces can set its gap. The melt's height is fixed by an assumed volume for each oxide, which the added thickness mostly repeats.", "note": "This is one small glass. Its step scatters from glass to glass by 0.6 to 1.2 V, depending on the layer, so only the mean of many is a prediction. A state's shares are as the DFT code divides it among the atoms, and another division would give other shares.", "zero_of_the_shifts": "The blank only adds HfO₂ to HfO₂, which should shift nothing, yet its vacuum step lies 0.26 ± 0.05 V from that of the stack with no layer, for an unknown cause. So the zero of these shifts is unsure by about that much, and those from the blank were mostly more negative than the measured ones.", "threshold_shift_of_all_cells_V": {"mean": -0.656, "standard_error": 0.065, "cells": 125, "mean_from_the_stack_with_no_layer": -0.385}, "r2SCAN": {"vacuum_step_hafnia_less_silica_eV": -1.307, "slab_gap_eV": 3.961, "highest_filled_state_shares": {"O": 0.92, "Si": 0.01, "Hf": 0.01, "Po": 0.05, "Zr": 0.01}, "lowest_empty_state_shares": {"O": 0.5, "Si": 0.04, "Hf": 0.01, "Po": 0.39, "Zr": 0.05}, "threshold_shift_V": 0.511, "largest_force_left_eV_per_angstrom": 0.037, "dopants": {"Po": {"effective_coordination_number": 3.98, "oxygen_bond_angstrom": 2.119, "share_of_its_oxygens_on_Si": 0.41, "share_of_its_oxygens_on_Hf": 0.47}, "Zr": {"effective_coordination_number": 5.18, "oxygen_bond_angstrom": 2.058, "share_of_its_oxygens_on_Si": 0.32, "share_of_its_oxygens_on_Hf": 0.53}}, "Si_O_Si_bridges": 41, "oxygens_on_one_Si": 14, "O_O_bonds": 0}, "structure_from_the_learned_potentials": {"cell_angstrom": [10.5, 10.5, 29.0], "elements": "O Si O O Si O O O Si O O O Si Si O O Si O O Si Si Si O O O O O O O Si Si O O Si O Si Si O Si O O O O O O O Si O O Si O Si O Si O Si O O O Si O O O Si O O Si Si O O O O O O Hf O O Hf O Hf O Hf O O Hf O O O O O O Hf O O Hf Hf O O Hf O Hf O O O O O O Hf Hf Hf O Hf O Hf Hf O Hf O O O O Hf O O O Hf Hf O O Hf O O O Hf O O Hf O O O Hf O O O O Po O O O O O Zr O O O O Zr O Zr Po O O Po O O O Po Zr", "tags": "111010011110011110000000011011011100110100001000111110100110100100001011222122221211212122112121111122112111112221121122112212211222121112221221111111111111111111111111", "positions_angstrom": [[0.378, 8.684, 12.333], [6.994, 8.758, 13.528], [5.986, 6.16, 8.927], [5.727, 4.44, 7.135], [5.695, 8.598, 10.81], [9.86, 3.636, 5.736], [4.069, 10.345, 7.474], [7.152, 8.223, 10.192], [2.305, 5.104, 11.803], [6.848, 3.758, 9.436], [4.845, 5.618, 14.415], [3.89, 1.062, 5.132], [5.192, 7.603, 5.92], [4.546, 2.044, 13.296], [1.408, 5.242, 10.398], [3.169, 5.908, 8.874], [1.622, 6.272, 9.157], [2.062, 2.992, 5.484], [9.553, 6.292, 5.894], [6.739, 4.906, 8.293], [4.602, 10.347, 5.929], [10.162, 10.208, 6.361], [0.714, 2.523, 7.672], [4.682, 3.587, 5.047], [3.867, 2.398, 7.39], [6.134, 8.645, 14.882], [3.912, 4.954, 11.612], [0.279, 1.008, 5.564], [8.692, 2.096, 8.553], [8.374, 8.584, 9.179], [3.622, 2.554, 5.77], [1.138, 7.663, 9.88], [3.553, 1.174, 12.384], [1.522, 9.763, 12.747], [6.201, 0.14, 6.096], [4.479, 6.776, 8.763], [10.466, 7.979, 10.952], [0.16, 1.533, 10.259], [4.22, 1.172, 8.416], [3.29, 1.054, 9.716], [7.399, 4.626, 5.159], [4.439, 8.884, 5.222], [8.222, 4.952, 7.606], [5.248, 6.187, 5.125], [5.839, 1.455, 8.802], [1.017, 6.368, 7.601], [5.783, 4.693, 5.543], [9.318, 7.638, 8.229], [8.18, 7.647, 13.44], [8.563, 6.301, 12.594], [5.87, 8.296, 12.397], [3.658, 0.241, 11.078], [1.516, 3.808, 12.397], [8.778, 4.847, 6.06], [0.772, 0.702, 12.935], [7.301, 9.563, 6.599], [8.658, 9.953, 5.82], [7.196, 5.591, 12.1], [2.182, 9.422, 14.2], [10.303, 7.266, 6.985], [7.611, 1.541, 10.826], [10.142, 0.188, 7.916], [4.367, 7.405, 7.29], [7.247, 2.163, 9.36], [7.586, 9.566, 8.202], [0.325, 8.695, 6.331], [10.347, 1.604, 8.683], [0.586, 2.57, 6.056], [9.499, 6.732, 11.308], [6.732, 8.081, 6.197], [9.504, 9.128, 10.228], [4.517, 7.811, 10.02], [8.785, 9.465, 21.938], [5.286, 6.742, 22.137], [1.787, 8.217, 23.523], [6.904, 8.198, 20.369], [3.528, 1.821, 23.947], [0.032, 0.38, 22.417], [5.279, 4.213, 21.941], [0.033, 5.629, 22.424], [5.358, 1.076, 14.326], [5.288, 8.216, 23.528], [3.462, 5.461, 20.334], [7.033, 0.45, 16.291], [7.034, 0.378, 22.424], [8.946, 7.743, 18.846], [7.032, 1.818, 23.952], [9.183, 2.479, 18.808], [0.036, 9.512, 23.89], [1.784, 6.742, 22.135], [0.021, 4.95, 20.145], [8.657, 4.216, 19.64], [1.782, 1.493, 22.131], [4.94, 3.787, 16.774], [8.78, 2.965, 23.528], [3.364, 1.341, 18.485], [3.585, 0.137, 20.307], [1.405, 2.323, 19.238], [5.567, 4.676, 12.708], [2.476, 4.887, 17.909], [1.78, 2.964, 23.524], [7.039, 9.512, 23.9], [6.739, 3.098, 19.326], [1.877, 10.408, 18.387], [3.535, 7.072, 23.947], [0.045, 10.265, 20.2], [5.257, 5.958, 18.39], [5.218, 4.404, 19.753], [7.317, 1.484, 18.172], [3.277, 6.796, 17.968], [0.032, 1.818, 23.948], [3.534, 5.629, 22.422], [8.785, 6.743, 22.136], [5.422, 9.529, 19.806], [1.893, 4.2, 19.712], [8.783, 1.495, 22.135], [0.1, 1.007, 18.408], [1.6, 7.513, 18.79], [3.538, 9.515, 23.899], [0.037, 7.07, 23.951], [7.105, 0.296, 20.227], [2.029, 9.092, 19.832], [5.291, 9.463, 21.942], [5.284, 1.491, 22.138], [7.047, 5.477, 20.341], [8.787, 8.216, 23.525], [7.033, 5.628, 22.425], [6.699, 3.663, 14.321], [8.125, 5.256, 18.027], [3.533, 0.379, 22.421], [7.023, 4.261, 23.902], [1.79, 9.464, 21.938], [0.327, 0.764, 16.407], [5.28, 2.966, 23.527], [3.89, 8.255, 19.409], [8.778, 0.059, 18.24], [7.131, 6.946, 18.791], [8.774, 4.215, 21.944], [7.037, 7.068, 23.953], [1.78, 4.213, 21.941], [8.656, 9.349, 19.86], [0.025, 4.26, 23.898], [3.529, 4.264, 23.899], [5.325, 0.615, 18.328], [7.579, 2.803, 16.509], [9.297, 0.746, 11.793], [2.555, 9.627, 11.48], [9.016, 2.168, 13.361], [9.428, 5.286, 13.512], [3.712, 3.112, 14.186], [1.087, 3.541, 15.201], [5.373, 9.652, 16.435], [7.642, 10.27, 13.417], [3.829, 2.989, 19.554], [2.656, 2.379, 16.882], [5.136, 10.125, 10.803], [0.029, 3.652, 13.607], [2.144, 6.336, 12.887], [3.004, 4.116, 15.858], [3.486, 7.254, 14.383], [6.227, 8.673, 18.0], [4.069, 7.954, 16.474], [2.035, 0.945, 15.344], [3.576, 0.131, 16.496], [5.573, 2.755, 12.283], [2.525, 6.146, 15.791], [6.644, 4.617, 16.146], [7.263, 1.576, 14.643]]}, "structure_after_r2SCAN": {"cell_angstrom": [10.5, 10.5, 29.0], "elements": "O Si O O Si O O O Si O O O Si Si O O Si O O Si Si Si O O O O O O O Si Si O O Si O Si Si O Si O O O O O O O Si O O Si O Si O Si O Si O O O Si O O O Si O O Si Si O O O O O O Hf O O Hf O Hf O Hf O O Hf O O O O O O Hf O O Hf Hf O O Hf O Hf O O O O O O Hf Hf Hf O Hf O Hf Hf O Hf O O O O Hf O O O Hf Hf O O Hf O O O Hf O O Hf O O O Hf O O O O Po O O O O O Zr O O O O Zr O Zr Po O O Po O O O Po Zr", "tags": "111010011110011110000000011011011100110100001000111110100110100100001011222122221211212122112121111122112111112221121122112212211222121112221221111111111111111111111111", "positions_angstrom": [[0.405, 8.527, 12.286], [7.04, 8.656, 13.419], [5.992, 6.166, 8.927], [5.727, 4.44, 7.135], [5.682, 8.595, 10.784], [9.86, 3.636, 5.736], [4.069, 10.345, 7.474], [7.154, 8.237, 10.189], [2.344, 5.031, 11.752], [6.842, 3.743, 9.431], [5.096, 5.643, 14.182], [3.89, 1.062, 5.132], [5.192, 7.603, 5.92], [4.539, 1.98, 13.24], [1.416, 5.232, 10.375], [3.189, 5.876, 8.848], [1.646, 6.25, 9.13], [2.062, 2.992, 5.484], [9.553, 6.292, 5.894], [6.739, 4.906, 8.293], [4.602, 10.347, 5.929], [10.162, 10.208, 6.361], [0.714, 2.523, 7.672], [4.682, 3.587, 5.047], [3.867, 2.398, 7.39], [6.24, 8.493, 14.796], [3.947, 4.922, 11.512], [0.279, 1.008, 5.564], [8.695, 2.095, 8.546], [8.373, 8.578, 9.169], [3.622, 2.554, 5.77], [1.184, 7.662, 9.818], [3.507, 1.054, 12.418], [1.533, 9.621, 12.684], [6.201, 0.14, 6.096], [4.479, 6.776, 8.763], [10.486, 7.921, 10.865], [0.156, 1.507, 10.255], [4.22, 1.172, 8.416], [3.286, 1.056, 9.719], [7.399, 4.626, 5.159], [4.439, 8.884, 5.222], [8.222, 4.952, 7.606], [5.248, 6.187, 5.125], [5.837, 1.443, 8.792], [1.017, 6.368, 7.601], [5.783, 4.693, 5.543], [9.318, 7.638, 8.229], [8.221, 7.562, 13.243], [8.596, 6.217, 12.403], [5.838, 8.237, 12.354], [3.636, 0.201, 11.058], [1.57, 3.7, 12.302], [8.778, 4.847, 6.06], [0.761, 0.532, 12.914], [7.301, 9.563, 6.599], [8.658, 9.953, 5.82], [7.258, 5.498, 11.873], [2.246, 9.268, 14.106], [10.303, 7.266, 6.985], [7.628, 1.489, 10.793], [10.142, 0.188, 7.916], [4.367, 7.405, 7.29], [7.245, 2.146, 9.346], [7.586, 9.566, 8.202], [0.325, 8.695, 6.331], [10.347, 1.604, 8.683], [0.586, 2.57, 6.056], [9.514, 6.659, 11.113], [6.732, 8.081, 6.197], [9.518, 9.116, 10.217], [4.5, 7.816, 10.003], [8.956, 9.267, 21.778], [5.456, 6.544, 21.977], [1.957, 8.018, 23.363], [7.067, 8.002, 20.215], [3.698, 1.622, 23.787], [0.203, 0.182, 22.257], [5.449, 4.014, 21.781], [0.203, 5.43, 22.264], [5.416, 1.017, 14.221], [5.458, 8.017, 23.368], [3.623, 5.267, 20.167], [7.17, 0.281, 16.146], [7.204, 0.18, 22.264], [9.102, 7.554, 18.679], [7.202, 1.62, 23.792], [9.335, 2.316, 18.554], [0.206, 9.313, 23.73], [1.954, 6.543, 21.975], [0.17, 4.75, 19.984], [8.813, 4.04, 19.43], [1.953, 1.294, 21.971], [4.925, 3.633, 16.588], [8.95, 2.766, 23.368], [3.504, 1.145, 18.335], [3.737, -0.044, 20.137], [1.536, 2.08, 19.203], [5.649, 4.586, 12.523], [2.525, 4.709, 17.818], [1.95, 2.766, 23.364], [7.209, 9.313, 23.74], [6.894, 2.913, 19.162], [2.027, 10.201, 18.197], [3.706, 6.874, 23.787], [0.212, 10.063, 20.028], [5.416, 5.743, 18.216], [5.376, 4.21, 19.614], [7.468, 1.291, 18.031], [3.413, 6.607, 17.862], [0.202, 1.619, 23.788], [3.704, 5.431, 22.262], [8.955, 6.544, 21.976], [5.575, 9.329, 19.666], [2.03, 3.96, 19.616], [8.953, 1.297, 21.975], [0.257, 0.819, 18.242], [1.741, 7.343, 18.639], [3.708, 9.316, 23.739], [0.207, 6.871, 23.791], [7.262, 0.105, 20.061], [2.172, 8.921, 19.674], [5.461, 9.264, 21.782], [5.454, 1.293, 21.978], [7.216, 5.291, 20.172], [8.957, 8.017, 23.365], [7.203, 5.429, 22.265], [6.732, 3.55, 14.148], [8.245, 5.07, 17.832], [3.703, 0.18, 22.261], [7.194, 4.062, 23.742], [1.96, 9.265, 21.778], [0.411, 0.477, 16.231], [5.45, 2.768, 23.367], [4.04, 8.06, 19.283], [8.938, -0.129, 18.097], [7.294, 6.762, 18.629], [8.944, 4.016, 21.784], [7.208, 6.87, 23.793], [1.95, 4.015, 21.781], [8.816, 9.154, 19.702], [0.196, 4.062, 23.738], [3.699, 4.065, 23.739], [5.47, 0.416, 18.178], [7.576, 2.661, 16.359], [9.3, 0.667, 11.724], [2.542, 9.556, 11.393], [9.062, 2.095, 13.269], [9.463, 5.219, 13.338], [3.697, 3.02, 14.148], [1.02, 3.446, 15.123], [5.492, 9.501, 16.342], [7.672, 10.166, 13.273], [3.984, 2.807, 19.367], [2.542, 2.156, 16.821], [5.133, 10.121, 10.796], [0.05, 3.582, 13.485], [2.21, 6.211, 12.889], [2.906, 3.902, 15.865], [3.621, 7.098, 14.302], [6.379, 8.488, 17.864], [4.169, 7.831, 16.379], [2.099, 0.737, 15.212], [3.727, 0.044, 16.332], [5.473, 2.663, 12.131], [2.726, 5.96, 15.711], [6.625, 4.458, 16.002], [7.315, 1.476, 14.534]]}, "run_times": ["melt and quench of 2 cells with the learned potential PET-MAD, 64 runs (168 atoms): 2,238 to 5,325 s each on 4 vCPUs (AMD EPYC, Intel Xeon).", "r²SCAN relaxation, 127 runs (168 atoms): 553 to 5,381 s each on 16 vCPUs (AMD EPYC, Intel Xeon).", "HSE06 single point, 4 runs (168 atoms): 785 to 1,457 s each on 16 vCPUs (AMD EPYC, Intel Xeon)."]}